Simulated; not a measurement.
{"formula": "(H3O)C2O2Cl2F·5H2O", "space_group": "P-1", "property": "relaxed structure and formation energy", "method": {"name": "r²SCAN+rVV10", "program": "dft", "known_error": "On molecular and organic crystals with hydrogen in our tests, none with a Hubbard U, it put 14 formation energies 0.1 eV per atom below their measured enthalpies, and made volumes 5% too small, on average. Its competing phases and elements may have used any of our builds. Put on one zero, their energies agreed within 0.13 meV per atom in nine of ten, but about one magnetic run in fifty ended in another state."}, "notes": ["DFT took every step of the relaxation. No distortion of lower symmetry was looked for, except any that an order of spins or orbitals brings, so the crystal may be unstable against one.", "The hull is built from a list of measured and predicted phases of these elements, in the same method. Most of those were relaxed by a learned potential and then loosely by DFT, which in a few left the potential's cell as it was.", "The formation energy leaves out zero-point energy, which matters with so much hydrogen.", "The cohesive energy is relative to free atoms, and not to free molecules.", "A label such as C1 counts that element's sites, in the structure's order.", "The formation energy is relative to graphite, H₂ molecules, O₂ molecules, Cl₂ molecules and F₂ molecules.", "Our list of phases has no other structure of this formula, so none was compared.", "In a crystal of molecules, the gap in r²SCAN+rVV10 was typically 35 to 45% narrower than by G₀W₀ in our tests."], "structure": {"cell": {"a": 8.389, "b": 8.762, "c": 8.677, "alpha": 90.42, "beta": 61.37, "gamma": 69.73}, "sites": [["C", "2i", 0.1103, 0.1521, 0.209], ["C", "2i", 0.2048, 0.9612, 0.1969], ["H", "2i", 0.021, 0.5746, 0.2355], ["H", "2i", 0.1449, 0.0497, 0.6906], ["H", "2i", 0.1587, 0.6712, 0.1751], ["H", "2i", 0.2794, 0.1499, 0.6178], ["H", "2i", 0.2908, 0.383, 0.5186], ["H", "2i", 0.2985, 0.3791, 0.6987], ["H", "2i", 0.3032, 0.4438, 0.2509], ["H", "2i", 0.3076, 0.4537, 0.9461], ["H", "2i", 0.3621, 0.9773, 0.7231], ["H", "2i", 0.4801, 0.4606, 0.2537], ["H", "2i", 0.4824, 0.0212, 0.1954], ["H", "2i", 0.5072, 0.1976, 0.2227], ["H", "2i", 0.4958, 0.2944, 0.8124], ["O", "2i", 0.1099, 0.8791, 0.1979], ["O", "2i", 0.1616, 0.558, 0.1684], ["O", "2i", 0.2362, 0.3524, 0.6362], ["O", "2i", 0.2847, 0.0352, 0.626], ["O", "2i", 0.3649, 0.9119, 0.1941], ["O", "2i", 0.4012, 0.3917, 0.2876], ["O", "2i", 0.4056, 0.4046, 0.8175], ["O", "2i", 0.4248, 0.928, 0.81], ["Cl", "2i", 0.0391, 0.7953, 0.8884], ["Cl", "2i", 0.0312, 0.7507, 0.5583], ["F", "2i", 0.2537, 0.2102, 0.1259]], "relaxed_in": "r²SCAN+rVV10", "before_relaxation": {"source": "a calculated one from the Materials Project", "space_group": "P-1", "cell": {"a": 8.555, "b": 8.925, "c": 9.325, "alpha": 89.76, "beta": 64.31, "gamma": 68.85}, "sites": [["C", "2i", 0.1006, 0.1418, 0.219], ["C", "2i", 0.2046, 0.953, 0.205], ["H", "2i", 0.0565, 0.556, 0.2074], ["H", "2i", 0.1331, 0.0605, 0.7051], ["H", "2i", 0.1763, 0.6618, 0.1686], ["H", "2i", 0.2632, 0.1613, 0.6414], ["H", "2i", 0.282, 0.3808, 0.5365], ["H", "2i", 0.2969, 0.3807, 0.7021], ["H", "2i", 0.3083, 0.4401, 0.2539], ["H", "2i", 0.3208, 0.4562, 0.9292], ["H", "2i", 0.3533, 0.9834, 0.7334], ["H", "2i", 0.4778, 0.4507, 0.2694], ["H", "2i", 0.4815, 0.0228, 0.1935], ["H", "2i", 0.4951, 0.1992, 0.2344], ["H", "2i", 0.4967, 0.2994, 0.8104], ["O", "2i", 0.111, 0.8688, 0.2136], ["O", "2i", 0.1879, 0.5472, 0.1497], ["O", "2i", 0.2308, 0.3544, 0.646], ["O", "2i", 0.268, 0.047, 0.6515], ["O", "2i", 0.3686, 0.9056, 0.1916], ["O", "2i", 0.3936, 0.3902, 0.3037], ["O", "2i", 0.4075, 0.4098, 0.8127], ["O", "2i", 0.4323, 0.9241, 0.8065], ["Cl", "2i", 0.0349, 0.8112, 0.8863], ["Cl", "2i", 0.0436, 0.7718, 0.5717], ["F", "2i", 0.23, 0.2121, 0.1562]]}}, "values": {"formation_energy_eV_per_atom": -1.03, "energy_above_hull_meV_per_atom": 96, "cohesive_energy_eV_per_atom": 3.8, "band_gap_eV": 5.24, "gap_is_direct": false, "least_direct_gap_eV": 5.29, "density_g_per_cm3": 1.65, "volume_Å3_per_atom": 9.87, "magnetic_order": "none", "dimensions_of_bonding": 0, "is_polar": false, "nearest_neighbours_Å": {"H–O": 0.98, "C–O": 1.24, "C–F": 1.35, "C–Cl": 1.77}, "neighbours": {"C1": "1 F at 1.35 Å, 1 C at 1.56 Å (F–C–C 110°) and 2 Cl at 1.77 and 1.79 Å", "C2": "2 O at 1.24 and 1.25 Å (128° apart) and 1 C at 1.56 Å", "H1, H2, H3, H4, H6, H7, H8, H10, H11 and H12": "1 O at 0.98 to 1.01 Å, facing 1 O at 1.57 to 1.74 Å (O–H···O 167 to 176°)", "H5 and H13": "1 O at 0.98 Å, facing 1 O at 1.76 to 1.78 Å (O–H···O 167 to 173°)", "H9": "2 O at 1.12 and 1.30 Å (178° apart)", "O1 and O5": "1 C at 1.24 to 1.25 Å", "O2, O3, O6 and O7": "2 H at 0.98 to 0.99 Å (103 to 108° apart)", "O4": "3 H (1 at 0.99, 1 at 1.00 and 1 at 1.30 Å)", "O8": "3 H (2 at 1.01 and 1 at 1.12 Å)", "Cl1 and Cl2": "1 C at 1.77 to 1.79 Å", "F": "1 C at 1.35 Å"}, "lowest_mixture_of_other_formulas": [{"formula": "(H3O)Cl·2H2O", "space_group": "Cc", "share_of_atoms": 0.423, "formation_energy_eV_per_atom": -1.036, "structure_is_from": "the Materials Project"}, {"formula": "(H3O)Cl", "space_group": "R3m", "share_of_atoms": 0.192, "formation_energy_eV_per_atom": -0.969, "structure_is_from": "the Materials Project"}, {"formula": "(H3O)F", "space_group": "Pnma", "share_of_atoms": 0.192, "formation_energy_eV_per_atom": -1.363, "structure_is_from": "the Materials Project"}, {"formula": "CO2", "space_group": "Pa-3", "share_of_atoms": 0.173, "formation_energy_eV_per_atom": -1.384, "structure_is_from": "the Materials Project"}, {"formula": "C", "share_of_atoms": 0.019}], "energy_above_that_mixture_meV_per_atom": 96}, "notes_on_the_results": {"notes": ["The strongest bonds, judged by their lengths, form separate C₂O₂Cl₂F, H₅O₂ and H₂O groups, and the shortest contact between those is H–O at 1.57 Å. Between atoms other than H it is O–O at 2.58 Å.", "The relaxed crystal is itself among the listed phases, one from the Materials Project, and the Materials Project or the COD lists a sample in its space group.", "No moments survive from a start with parallel spins.", "The band gap is indirect, from the zone-boundary point k = (0, 0.5, 0) to the zone-boundary point k = (0, 0, 0.5). The least direct gap lies at the zone-boundary point k = (0, 0.5, −0.5). Here k is in the reciprocal axes of the conventional cell."]}, "run_times": {"relaxation_and_ground_state": ["The learned potential PET-MAD, first guess at the structure, which DFT may not use (52 atoms): 34 s on 4 vCPUs (AMD EPYC).", "r²SCAN+rVV10 single point, 2 runs (52 atoms, 3×3×3 k-mesh, spin-polarised): 9 to 13 s each on 16 vCPUs (AMD EPYC).", "r²SCAN+rVV10 relaxation, 6 runs (52 atoms): from 15 s (12 k-points, 10 steps) to 59 s (3×3×3 k-mesh, 14 steps) on 16 vCPUs, summing to 3.1 min.", "r²SCAN+rVV10 single point with band energies, 2 runs (52 atoms, 3×3×3 k-mesh): 26 s (bands at 66 k-points) and 37 s (bands at 121 k-points) on 16 vCPUs (Intel Xeon).", "Together these used 74 vCPU-minutes."]}}